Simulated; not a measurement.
{"what": "the Si 2p and N 1s XPS lines at a defect", "defect": "one of the stack's own Si–Si bonds", "passivant": "2 H", "place": "1.0 Å into the Si from interface 1, Si(001) under Si₄O₅N₂", "stack": "Si₄O₅N₂ on Si(001)", "series": ["XPS lines: the passivants of one bond (at Si109–Si110, one of the stack's own Si–Si bonds) in a stack of Si₄O₅N₂ on Si(001), by the passivant"], "model": "The clean cell has 236 atoms and is 11.5 × 11.5 Å in the plane. It repeats 18 Å of Si and 11 Å of amorphous Si₄O₅N₂, with no vacuum. In the plane the Si has r²SCAN's lattice constant (a = 5.444 Å). The film is one small, fully bonded network of about 2.4 g/cm³, which stands in for the glass. The channel's atoms with one, two and three bonds to O or N number 4, 4 and 1 at interface 1, and 4, 5 and 3 at interface 2. The cell is one of 48 networks that were annealed by switching bonds under a model of springs, with six H atoms on chosen sorts of site. The learned potential PET-MAD relaxed the lowest, and r²SCAN chose among eight for a low energy, a clean gap, a small field in the channel and a usual density. The cell was aged until 47 anneals and pushes with PET-MAD proposed nothing that r²SCAN put 0.01 eV lower. r²SCAN then relaxed its atoms and its period. A real interface has many local structures, and this is only one.", "method": "XPS binding energies by ΔSCF in VASP 6.6.1, with plane waves to 420 eV and PAW potentials, in the screened hybrid HSE06, the meta-GGA r²SCAN and the GGA PBEsol, each self-consistent. A binding energy is the total energy with one core electron taken from one atom, less the ground state's, with the atoms held. The valence electrons relax about the hole. The hole is spherical and has no spin, and the other core electrons are frozen, so there are no multiplets, spin–orbit splittings, satellites or widths. The structures were relaxed beforehand in our DFT code's HSE06. The runs have the one k-point (¼, ¼, ¼). The electron leaves the cell, and the hole's periodic images are removed by this study's own solution of Komsa and Pasquarello's model, with the layers' calculated optical permittivities. That leaves a lone hole at its nearest interface, with the thick layer on each side going on for ever, and with any layer of under 8.5 Å between them as it is. No layer has free carriers. The defect has the lowest form that a search found near its site, from starts that were built by rule or proposed by learned potentials. It's named as it was built, and its bonds show what it became. Only a few of the added and near atoms have a hole. Most near ones were picked for a bond to an added atom or for the largest change of their potential in our DFT code, so they aren't typical. Each charge has the spin that a search for lower electronic states found in our DFT code, and keeps it with the hole. Of the charges that stayed at the defect, those given are up to three that HSE06 has lowest as the Fermi level crosses the gap of Si, with the one at its top, and the neutral one of a bare O vacancy. None under −4 was tried, and those over +4 only for some impurities and added protons. The defect's own images are removed by that model too, with static permittivities, and its cell is lined up with the clean stack at the far atoms. The PAW files are H, N, O and Si_GW. VASP's warning from BRMIX comes once, as a charged cell's run starts from neutral atoms' densities, and is harmless there. Where mixing didn't settle, a run went on by direct minimisation, and any error from FEXCP is that first try's.", "known_errors": "Against measurements, this study's HSE06 values (r²SCAN's at metals) were off on average by 0.32 eV (28.4%) in 55 shifts of atoms at interfaces or defects (with the right sign in 50 of the 51 of 0.3 eV or more), 0.33 eV (12.1%) in 16 shifts between layers (with the right sign in 16 of the 16 of 0.3 eV or more) and 0.42 eV (42% of a typical shift of 1 eV) in 38 lines counted from another element's or from a metal's Fermi level. Our marks are 25% with nine right signs in ten for each of the first two groups, and 0.5 eV for the third. By those, the first misses. Without GeO₂'s values, whose miss led us to change Ge's PAW file, the first group was 0.29 eV (26.6%) off, and the first misses. 49 more measured values have no calculated one. A measured peak's assignment to a bonding is itself often inferred, and some were measured on another shell, as Ga's and Ge's 3d. Of the shifts in the first two groups, Si's 36 were 0.20 eV (10.8%) off. As a test of the frozen core, HSE06's shifts between gas molecules were set against all-electron ΔSCF in PySCF: Si 2p was, on average over 5 shifts, 0.26 eV (12%) too large; N 1s was, on average over 5 shifts, 0.07 eV (2%) off. In r²SCAN, a cell of twice the area moved six shifts in three clean stacks by up to 0.04 eV (4% of a shift of 1 eV), and a 4 × 4 mesh of k-points by up to 0.01. A shift between two layers includes this model's interface dipole. Its error can only be judged from the band offsets, which have the functional's own error too. Over this study's defects the size checks average 0.02, 0.03 and 0.07 eV at charges 0, ±1 and ±2 (about 9, 3 and 6% of the initial-state changes), though far-reaching forms have none. At ±3 and ±4, where few have one, the correction for the defect's images averages 0.4 eV (25%). No higher charge has one, so those are the least sure. ", "notes": ["With the defect in charge 0, the stack's own bond Si112–H119 has broken.", "No value is given where a run didn't converge or gave no result. That is so in HSE06 for Si109 in charge +2.", "No value is given where the hole pulls an empty level under the filled ones, and draws electrons into it, which sudden photoemission need not do. That is so in r²SCAN and PBEsol for Si109 in charge +2."], "conventions": "A shift is positive where the binding energy is higher, and counts from a layer's mean line in the clean stack: Si 2p from that of the Si and N 1s from that of the amorphous Si₄O₅N₂. A mean line is that of the layer's regular inner atoms, with their mean initial state and the mean screening of up to three of them. A shift's initial-state part is that of the core's Kohn–Sham level in the ground state, and its final-state part is the rest, which comes from how the hole is screened. Each binding energy is calculated as a difference from the same line in a gas, and put on an absolute scale by the measured Si 2p at 107.3 eV in SiH₄ (as given in Ozaki, arXiv:1607.05544, 2016) and N 1s at 405.56 eV in NH₃ (as given in Huang, J. Chem. Theory Comput., 20, 7990, 2024). A shift uses no measured value. The valence edge of Si is its bulk's, at the layer's middle in the clean stack, in each functional's own bands, and a crystal's includes spin–orbit coupling. Its distance from this cell's last filled level is our DFT code's, with r²SCAN's for PBEsol. A measurement from the Fermi level is higher by that level's height over the edge. An IAO charge is an atom's charge in our DFT code's intrinsic atomic orbitals, in HSE06, without the hole. Atoms keep their numbers in the clean stack. A depth counts from the plane that divides two layers, which an interface's own atoms can lie on either side of. Both interfaces are Si(001) under Si₄O₅N₂. Added atoms follow the last. A change is an atom's binding energy with the defect, less its own in the clean stack. Places in Å count from the defect's centre, with z across the layers.", "mean_lines_of_the_clean_stack": [{"line": "Si 2p", "layer": "Si", "inner_atoms": 81, "of_which_a_hole_counts_in_the_mean": 1, "shift_eV": "the zero", "Si 2p binding energy from the valence edge of Si, eV": {"HSE06": 99.16, "r²SCAN": 99.3, "PBEsol": 99.62}, "standard_deviation_of_their_initial_state_shifts_in_PBEsol_eV": 0.12, "slope_of_the_layer's_initial_state_shifts_along_z_in_PBEsol_eV_per_nm": 0.03, "part of the line that is screening by the other layers, in the continuum model, eV": 0.02}, {"line": "Si 2p", "layer": "amorphous Si₄O₅N₂", "inner_atoms": 14, "of_which_a_hole_counts_in_the_mean": 3, "shift_eV": {"HSE06": 3.64, "r²SCAN": 3.76, "PBEsol": 3.39}, "Si 2p binding energy from the valence edge of Si, eV": {"HSE06": 102.8, "r²SCAN": 103.06, "PBEsol": 103.01}, "standard_deviation_of_their_initial_state_shifts_in_PBEsol_eV": 0.24, "slope_of_the_layer's_initial_state_shifts_along_z_in_PBEsol_eV_per_nm": -0.26, "part of the line that is screening by the other layers, in the continuum model, eV": -0.2}, {"line": "N 1s", "layer": "amorphous Si₄O₅N₂", "inner_atoms": 5, "of_which_a_hole_counts_in_the_mean": 3, "shift_eV": "the zero", "N 1s binding energy from the valence edge of Si, eV": {"HSE06": 397.67, "r²SCAN": 397.91, "PBEsol": 398.19}, "standard_deviation_of_their_initial_state_shifts_in_PBEsol_eV": 0.24, "slope_of_the_layer's_initial_state_shifts_along_z_in_PBEsol_eV_per_nm": -0.26, "part of the line that is screening by the other layers, in the continuum model, eV": -0.27}], "the_same_atoms_in_the_clean_stack": [{"atom": "Si110", "place": "1.1 Å into the Si from interface 1", "bonds_angstrom": {"O224": 1.648, "Si101": 2.339, "Si102": 2.379, "Si109": 2.507}, "iao_charge": 0.55, "Si 2p shift, eV": {"HSE06": 1.04, "r²SCAN": 1.05, "PBEsol": 0.93}, "parts_of_PBEsol's_shift_eV": {"initial_state": 0.66, "final_state": 0.27}}, {"atom": "N131", "place": "0.4 Å into the amorphous Si₄O₅N₂ from interface 1", "bonds_angstrom": {"Si165": 1.691, "Si178": 1.712, "Si116": 1.75}, "bond_angles_degrees": [89, 122, 140], "iao_charge": -1.15, "N 1s shift, eV": {"HSE06": -0.87, "r²SCAN": -0.86, "PBEsol": -0.83}, "parts_of_PBEsol's_shift_eV": {"initial_state": -0.28, "final_state": -0.55}}, {"atom": "Si109", "place": "0.9 Å into the Si from interface 1", "bonds_angstrom": {"O222": 1.649, "Si105": 2.386, "Si100": 2.439, "Si110": 2.507}, "iao_charge": 0.55, "Si 2p shift, eV": {"HSE06": 1.26, "r²SCAN": 1.26, "PBEsol": 1.12}, "parts_of_PBEsol's_shift_eV": {"initial_state": 0.89, "final_state": 0.23}}], "with_the_defect": [{"charge": "+2", "net_spin_moment_mu_B": 0, "Fermi levels at which our DFT code's HSE06 has it lowest of the charges that stayed at the defect, in eV over the valence edge of Si where that layer comes nearest, in a gap of 1.13 eV": [0.0, 0.01], "place": "0.6 Å into the Si from interface 1", "new_bonds_angstrom": {"Si109–H119": 1.72, "Si110–H237": 1.51, "N131–H238": 1.03}, "broken_bonds_angstrom": {"Si109–Si110": 3.74}, "atoms_with_a_hole": [{"atom": "Si110", "which": "bonded to the added H", "place": "1.1 Å into the Si from interface 1", "bonds_angstrom": {"H237": 1.509, "O224": 1.662, "Si101": 2.322, "Si102": 2.346}, "iao_charge": 0.67, "Si 2p shift, eV": {"HSE06": 2.05, "r²SCAN": 2.02, "PBEsol": 1.71}, "parts_of_PBEsol's_shift_eV": {"initial_state": 1.34, "final_state": 0.37}, "change_eV": {"HSE06": 1.0, "r²SCAN": 0.97, "PBEsol": 0.77}, "parts_of_PBEsol's_change_eV": {"initial_state": 0.69, "final_state": 0.08}}, {"atom": "N131", "which": "bonded to the added H", "place": "0.5 Å into the amorphous Si₄O₅N₂ from interface 1", "bonds_angstrom": {"H238": 1.033, "Si165": 1.793, "Si178": 1.801, "Si116": 1.898}, "iao_charge": -0.95, "N 1s shift, eV": {"HSE06": 2.09, "r²SCAN": 2.02, "PBEsol": 1.8}, "parts_of_PBEsol's_shift_eV": {"initial_state": 2.24, "final_state": -0.44}, "change_eV": {"HSE06": 2.95, "r²SCAN": 2.88, "PBEsol": 2.64}, "parts_of_PBEsol's_change_eV": {"initial_state": 2.52, "final_state": 0.12}}, {"atom": "Si109", "which": "2.7 Å from the defect's centre", "place": "1.0 Å into the Si from interface 1", "bonds_angstrom": {"O222": 1.616, "H119": 1.719, "Si105": 2.355, "Si100": 2.392}, "iao_charge": 0.79}], "near_atoms_angstrom": {"H237": [0.6, -0.32, -0.05], "Si110": [0.55, 1.13, -0.49], "O224": [0.11, 2.03, 0.84], "O231": [-1.51, -0.62, 2.08], "Si101": [-1.29, 1.34, -1.89], "H238": [-1.74, 1.8, 0.94], "Si109": [0.59, -2.61, -0.4], "O222": [0.86, -2.48, 1.18], "Si100": [-1.48, -2.51, -1.59], "N131": [-2.75, 1.6, 1.06], "Si178": [-2.95, -0.11, 1.59], "Si102": [2.63, 1.48, -1.51], "Si169": [0.67, 2.38, 2.33], "O206": [0.23, 1.06, 3.23], "Si116": [-3.23, 0.99, -0.67], "N136": [-3.4, -0.62, 0.06], "Si105": [2.56, -2.32, -1.67], "Si180": [0.81, -3.06, 2.72], "H119": [0.57, -4.33, -0.41], "Si165": [-3.31, 2.93, 2.12], "O203": [-2.28, 2.98, 3.4], "O187": [-3.18, 4.15, 1.08], "Si112": [0.61, 5.61, -0.35]}, "PBEsol's initial-state changes of the near atoms' lines, with no hole, eV": {"Si110 2p": 0.69, "O224 1s": 1.16, "O231 1s": 0.94, "Si101 2p": 0.78, "Si109 2p": 1.15, "O222 1s": 0.95, "Si100 2p": 0.75, "N131 1s": 2.52, "Si178 2p": 1.21, "Si102 2p": 0.66, "Si169 2p": 0.83, "O206 1s": 0.9, "Si116 2p": 1.13, "N136 1s": 1.04, "Si105 2p": 0.71, "Si180 2p": 0.73, "Si165 2p": 1.2, "O203 1s": 0.97, "O187 1s": 0.81, "Si112 2p": 1.21}}, {"charge": "0", "net_spin_moment_mu_B": 0, "Fermi levels at which our DFT code's HSE06 has it lowest of the charges that stayed at the defect, in eV over the valence edge of Si where that layer comes nearest, in a gap of 1.13 eV": [0.01, 1.13], "place": "1.0 Å into the Si from interface 1", "new_bonds_angstrom": {"Si109–H119": 1.5, "Si110–H237": 1.49, "Si112–H238": 1.5}, "broken_bonds_angstrom": {"Si109–Si110": 3.85, "Si112–H119": 2.25}, "atoms_with_a_hole": [{"atom": "Si110", "which": "bonded to the added H", "place": "1.1 Å into the Si from interface 1", "bonds_angstrom": {"H237": 1.492, "O224": 1.63, "Si101": 2.323, "Si102": 2.358}, "iao_charge": 0.69, "Si 2p shift, eV": {"HSE06": 1.02, "r²SCAN": 1.05, "PBEsol": 0.89}, "parts_of_PBEsol's_shift_eV": {"initial_state": 0.37, "final_state": 0.52}, "change_eV": {"HSE06": -0.03, "r²SCAN": 0.0, "PBEsol": -0.04}, "parts_of_PBEsol's_change_eV": {"initial_state": -0.29, "final_state": 0.25}}, {"atom": "N131", "which": "4.0 Å from the defect's centre", "place": "0.4 Å into the amorphous Si₄O₅N₂ from interface 1", "bonds_angstrom": {"Si165": 1.69, "Si178": 1.711, "Si116": 1.746}, "bond_angles_degrees": [90, 123, 140], "iao_charge": -1.15, "N 1s shift, eV": {"HSE06": -0.89, "r²SCAN": -0.89, "PBEsol": -0.85}, "parts_of_PBEsol's_shift_eV": {"initial_state": -0.31, "final_state": -0.54}, "change_eV": {"HSE06": -0.03, "r²SCAN": -0.03, "PBEsol": -0.02}, "parts_of_PBEsol's_change_eV": {"initial_state": -0.03, "final_state": 0.01}}, {"atom": "Si109", "which": "3.1 Å from the defect's centre", "place": "1.0 Å into the Si from interface 1", "bonds_angstrom": {"H119": 1.5, "O222": 1.644, "Si105": 2.356, "Si100": 2.387}, "iao_charge": 0.68, "Si 2p shift, eV": {"HSE06": 1.16, "r²SCAN": 1.17, "PBEsol": 0.99}, "parts_of_PBEsol's_shift_eV": {"initial_state": 0.56, "final_state": 0.43}, "change_eV": {"HSE06": -0.1, "r²SCAN": -0.08, "PBEsol": -0.13}, "parts_of_PBEsol's_change_eV": {"initial_state": -0.33, "final_state": 0.2}}], "near_atoms_angstrom": {"Si110": [-0.09, 0.71, -0.12], "H237": [-0.02, -0.75, 0.16], "O224": [-0.47, 1.42, 1.3], "Si102": [1.99, 1.12, -1.15], "Si101": [-1.93, 1.0, -1.5], "Si109": [-0.04, -3.14, -0.03], "O222": [0.21, -2.77, 1.55], "H238": [0.15, 3.18, -0.01], "Si95": [1.88, -0.73, -2.67], "Si169": [0.04, 1.93, 2.73], "O231": [-2.19, -0.98, 2.46], "Si105": [1.88, -2.66, -1.31], "Si100": [-2.09, -2.85, -1.23], "O223": [1.64, 2.22, 2.56], "N131": [-3.57, 1.19, 1.39], "Si94": [1.97, 3.07, -2.52], "Si91": [-1.96, 3.03, -2.66], "Si180": [0.15, -3.43, 3.04], "H119": [-0.01, -4.64, -0.04], "Si112": [0.01, 4.67, 0.0], "N129": [-0.56, 3.55, 3.11], "Si103": [-1.96, 4.9, -1.22], "Si118": [0.07, 5.03, 2.34], "Si104": [1.96, 5.06, -1.22]}, "PBEsol's initial-state changes of the near atoms' lines, with no hole, eV": {"Si110 2p": -0.29, "O224 1s": -0.17, "Si102 2p": 0.0, "Si101 2p": -0.02, "Si109 2p": -0.33, "O222 1s": -0.07, "Si95 2p": 0.08, "Si169 2p": -0.09, "O231 1s": -0.09, "Si105 2p": -0.01, "Si100 2p": -0.05, "O223 1s": 0.0, "Si94 2p": -0.06, "Si91 2p": -0.08, "Si180 2p": -0.06, "Si112 2p": 0.0, "N129 1s": -0.11, "Si103 2p": -0.02, "Si118 2p": -0.02, "Si104 2p": -0.05}}], "agreement_of_the_functionals_on_the_changes": {"margin": 0.1, "all methods": {"on_each_atom's_sign": {"agree": 2, "disagree": 0, "too_close_to_tell": 3}, "on_each_pair's_order": {"agree": 7, "disagree": 0, "too_close_to_tell": 3}}, "r²SCAN against HSE06": {"on_each_atom's_sign": {"agree": 2, "disagree": 0, "too_close_to_tell": 3}, "on_each_pair's_order": {"agree": 7, "disagree": 0, "too_close_to_tell": 3}, "mean_difference": -0.01, "mean_absolute_difference_as_percent_of_the_mean_size": 3.6, "mean_absolute_difference_in_changes_between_atoms_as_percent_of_their_mean_size": 3.5}, "PBEsol against HSE06": {"on_each_atom's_sign": {"agree": 2, "disagree": 0, "too_close_to_tell": 3}, "on_each_pair's_order": {"agree": 7, "disagree": 0, "too_close_to_tell": 3}, "mean_difference": -0.114, "mean_absolute_difference_as_percent_of_the_mean_size": 14.4, "mean_absolute_difference_in_changes_between_atoms_as_percent_of_their_mean_size": 12.1}}, "median minutes for one hole on 32 CPUs, with each functional starting from the last one's orbitals": {"PBEsol": 3.2, "r²SCAN": 4.2, "HSE06": 15.9}, "run_times": ["single points of the ground state in VASP, in PBEsol, then r²SCAN, then HSE06, 3 runs (236 to 238 atoms): 1,782 to 2,382 s each on 32 vCPUs (AMD EPYC, Intel Xeon).", "single points with a core hole in VASP, in PBEsol, then r²SCAN, then HSE06, 16 runs (236 to 238 atoms): 1,039 to 14,421 s each on 32 vCPUs (AMD EPYC, Intel Xeon)."]}